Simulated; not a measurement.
{"material": "amorphous Sb₅₄Te₄₆", "family": "selector and phase-change alloys", "design": {"base": "Te", "second": "Sb", "second_percent": 54, "third": null, "third_percent": 0, "fourth": null, "fourth_percent": 0}, "nominal_atomic_percent": {"Sb": 54.0, "Te": 46.0}, "method": "A learned potential (a NEP) cooled 6 melts of about 100 atoms (starting temperature 1200 K) at 2.1 K/ps, under 0.3 GPa, and another, PET-MAD, annealed them. r²SCAN+rVV10 then relaxed each glass's atoms and volume at 0 K. The melts were cooled under a load, which was chosen to bring six trial glasses near their measured densities. So fast a quench leaves more disorder than a real glass has, and the composition may really crystallise or unmix. The cells were relaxed in r²SCAN+rVV10 at one k-point, without spin, first by VASP and then more tightly by our DFT code, which moved a cell's atoms by up to 0.54 Å. The density, the neighbours, the spectrum and HSE06's levels are our DFT code's, of the cells as it left them. The moduli, the formation energy and any dielectric constant are VASP's, of the cells as VASP had left them. A cell counts as relaxed if no force is over 0.15 eV/Å. A learned potential proposes how the ions follow a strain or a field, and directions in which it slides are pinned. That can leave one cell's modulus a fifth too high. The moduli are Voigt's averages, an upper bound. Neighbours are counted within 0.4 Å of the sum of their covalent radii but not across four-membered rings, and their means are over the atoms. The mean bond length averages each kind of bond's median. The formation energy is from the elements' crystals and molecules, whose runs had their own cutoff and k-meshes, with no correction. The electrons' responses are plain r²SCAN's. The spectrum is our DFT code's, of independent electrons on a 2×2×2 mesh, with the empty bands raised by HSE06's shift. Tauc's line is fitted where α is 100,000 to 400,000 per cm. The index is at 1550 nm, from that spectrum alone. The index leaves out the defects' absorption, below the Tauc gap or under 0.25 eV in r²SCAN. A nearly gapless cell's index can be a fifth from the others'. In plain r²SCAN the mean gap of the cells is 0.47 eV at Γ, but 0.24 eV on the spectrum's mesh, so a gap at Γ can overstate a cell's band gap.", "check_against_measurements": {"summary": "Against measurements on chalcogenide films and glasses, this method's mean error, and its root-mean-square error in a change, were: density 3% low and 4% (32 cases, and 1 with no value); Young's modulus 14% low and 20% (32 cases); index 7% high and 11% (18 cases); dielectric constant κ 4% high and 24% (8 cases, and 2 with no value); Tauc gap 22% low and 29% (27 cases). Over amorphous materials of all sorts, they were 1% high and 2% for 50 bond lengths, and 1% high and 13% for 53 coordination numbers. Between like materials the Tauc gap did no better than predicting no change. There were too few cases to judge dielectric constant κ. No formation energy or thermal conductivity was compared. The check didn't have our DFT code's relaxation, spectra and levels, so the errors with those are untested.", "properties": {"density": {"bar": "met", "least_change_taken_as_resolved": "10%"}, "Young's modulus": {"bar": "missed, with an error in a change of 20%, against a bar of 13% and 44% for predicting no change", "least_change_taken_as_resolved": "22%"}, "refractive index": {"bar": "missed, with an error in a change of 11%, against a bar of 3.5% and 22% for predicting no change", "least_change_taken_as_resolved": "13%"}, "mean bond length": {"bar": "missed, with an error in a change of 2.7% among films, against a bar of 2% and 22% for predicting no change", "least_change_taken_as_resolved": "4%"}, "mean coordination number": {"bar": "missed, with an error in a change of 13% (15% among films), against a bar of 10% and 69% for predicting no change", "least_change_taken_as_resolved": "17%"}}, "failed": {"Tauc gap, between like materials": "an error in a change of 29%, against a bar of 9% and 24% for predicting no change"}}, "density_g_per_cm3": {"mean": 5.96, "standard_error": 0.025, "cells": 6}, "youngs_modulus_gpa": null, "refractive_index": {"mean": 5.317, "standard_error": 0.066, "cells": 6}, "tauc_gap_ev": {"mean": 0.503, "standard_error": 0.032, "cells": 6}, "mean_coordination": {"mean": 2.767, "standard_error": 0.024, "cells": 6}, "mean_bond_length_angstrom": {"mean": 2.896, "standard_error": 0.004, "cells": 6}, "formation_energy_ev_per_atom": {"mean": 0.031, "standard_error": 0.002, "cells": 6}, "reuss_lower_bound_on_youngs_modulus_gpa": null, "neighbours": {"Sb": {"Sb": {"number": 1.383, "median_distance_angstrom": 2.923}, "Te": {"number": 1.861, "median_distance_angstrom": 2.887}}, "Te": {"Sb": {"number": 2.185, "median_distance_angstrom": 2.887}, "Te": {"number": 0.022, "median_distance_angstrom": 2.83}}}, "spectrum": {"note": "Near and below the gap it includes the defect states that so fast a quench leaves. There one cell's transition can dominate, and so coarse a mesh can exaggerate it. Points that those lowest transitions dominate are left out.", "photon_energy_ev": [1.0, 1.5, 2.0, 2.5, 3.0, 3.5], "epsilon_2": [12.197, 20.144, 25.56, 24.848, 20.783, 16.616]}, "each_cells_hse06_gap_between_levels_at_gamma_ev": [0.784, 0.725, 0.827, 0.437, 0.585, 0.503], "hse06_shift_of_the_spectrum_ev": 0.226, "each_cells_refractive_index": [5.165, 5.228, 5.518, 5.47, 5.364, 5.244], "notes_on_the_results": {"why_null": "Values of youngs_modulus_gpa and reuss_lower_bound_on_youngs_modulus_gpa that aren't known to be sound are left out.", "remarks": ["6 of the 6 melts showed Bragg peaks at first, and ended amorphous only when cooled again, faster.", "Cell 1 gave no response to a field. The electrons didn't reach self-consistency.", "Cell 2 gave no response to a field. The electrons didn't reach self-consistency.", "Cell 3 gave no response to a field. The electrons didn't reach self-consistency.", "Cell 4 gave no response to a field. As VASP had left it, its gap in r²SCAN is under 0.25 eV, which is too narrow for a finite field.", "Cell 4 gave no elastic constants. They came out unstable, which this method's noise can cause.", "HSE06's highest filled and lowest empty levels at Γ may be a defect's.", "HSE06's shift is how much further apart it puts the six levels on each side of the gap, on average, than r²SCAN does.", "Tauc's line is fitted to the cells' mean r²SCAN spectrum of independent electrons, raised by HSE06's shift, where α is 100,000 to 400,000 cm⁻¹.", "The cells that have a spectrum have a mean density of 5.960 g/cm³.", "These cells' mean spectrum absorbs at the index's wavelength (α is about 70,000 cm⁻¹), so that figure is the real part."]}, "run_times": ["melt and quench on a learned NEP in LAMMPS, and an anneal on PET-MAD-S 1.6, 6 runs (100 atoms): 1,356 to 1,401 s each on 4 vCPUs (AMD EPYC).", "r²SCAN+rVV10 relaxation in our DFT code, 6 runs (100 atoms): 61 to 158 s each on 8 vCPUs (AMD EPYC).", "r²SCAN optical spectrum and HSE06 levels in our DFT code, 6 runs (100 atoms): 124 to 224 s each on 16 vCPUs (AMD EPYC)."]}